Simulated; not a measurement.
{"formula": "C16H17NO4S2", "space_group": "P-1", "property": "electric field gradients and quadrupole couplings", "method": {"name": "r²SCAN+rVV10", "program": "dft", "known_error": "In our tests on 74 crystals, 83 quadrupole couplings of various elements lay typically 10% from the measured ones, and within 25% four times in five, though small ones can be far off."}, "notes": ["The gradients are for atoms at rest. Vzz is the tensor's principal value of largest size. A coupling is the size of eQVzz/h, for the isotope's tabulated quadrupole moment Q (Stone, IAEA, INDC(NDS)-0833, 2021). A site's number counts its element's sites in the structure's order.", "Our tests had no ²H, and no ¹⁴N in a molecule. Where water or a CH₃, NH₃ or NH₄ group turns, a measured coupling is an average, and can be far smaller.", "The remaining notes are on the crystal's structure and ground state.", "In a crystal of molecules, the gap in r²SCAN+rVV10 was typically 35 to 45% narrower than by G₀W₀ in our tests."], "caution": "Some of these results are doubtful; see the notes after them.", "values": {"sites": {"C1": {"Vzz_1e21_V_per_m2": -3.54, "asymmetry": 0.61}, "C2": {"Vzz_1e21_V_per_m2": 1.7, "asymmetry": 0.15}, "C3": {"Vzz_1e21_V_per_m2": 3.5, "asymmetry": 0.37}, "C4": {"Vzz_1e21_V_per_m2": 3.23, "asymmetry": 0.16}, "C5": {"Vzz_1e21_V_per_m2": 1.87, "asymmetry": 0.18}, "C6": {"Vzz_1e21_V_per_m2": 2.53, "asymmetry": 0.27}, "C7": {"Vzz_1e21_V_per_m2": -3.35, "asymmetry": 0.18}, "C8": {"Vzz_1e21_V_per_m2": 3.66, "asymmetry": 0.35}, "C9": {"Vzz_1e21_V_per_m2": 3.63, "asymmetry": 0.4}, "C10": {"Vzz_1e21_V_per_m2": 4.63, "asymmetry": 0.11}, "C11": {"Vzz_1e21_V_per_m2": 2.74, "asymmetry": 0.22}, "C12": {"Vzz_1e21_V_per_m2": -3.7, "asymmetry": 0.37}, "C13": {"Vzz_1e21_V_per_m2": 2.98, "asymmetry": 0.47}, "C14": {"Vzz_1e21_V_per_m2": 2.17, "asymmetry": 0.67}, "C15": {"Vzz_1e21_V_per_m2": 1.77, "asymmetry": 0.69}, "C16": {"Vzz_1e21_V_per_m2": 3.42, "asymmetry": 0.32}, "H1": {"Vzz_1e21_V_per_m2": 2.91, "asymmetry": 0.11, "isotope": "2H", "quadrupole_coupling_size_MHz": 0.201, "highest_NQR_line_MHz": 0.156}, "H2": {"Vzz_1e21_V_per_m2": 2.71, "asymmetry": 0.07, "isotope": "2H", "quadrupole_coupling_size_MHz": 0.187, "highest_NQR_line_MHz": 0.144}, "H3": {"Vzz_1e21_V_per_m2": 2.58, "asymmetry": 0.06, "isotope": "2H", "quadrupole_coupling_size_MHz": 0.178, "highest_NQR_line_MHz": 0.136}, "H4": {"Vzz_1e21_V_per_m2": 2.61, "asymmetry": 0.05, "isotope": "2H", "quadrupole_coupling_size_MHz": 0.181, "highest_NQR_line_MHz": 0.138}, "H5": {"Vzz_1e21_V_per_m2": 2.67, "asymmetry": 0.08, "isotope": "2H", "quadrupole_coupling_size_MHz": 0.185, "highest_NQR_line_MHz": 0.142}, "H6": {"Vzz_1e21_V_per_m2": 2.71, "asymmetry": 0.06, "isotope": "2H", "quadrupole_coupling_size_MHz": 0.187, "highest_NQR_line_MHz": 0.143}, "H7": {"Vzz_1e21_V_per_m2": 2.57, "asymmetry": 0.07, "isotope": "2H", "quadrupole_coupling_size_MHz": 0.177, "highest_NQR_line_MHz": 0.136}, "H8": {"Vzz_1e21_V_per_m2": 2.85, "asymmetry": 0.06, "isotope": "2H", "quadrupole_coupling_size_MHz": 0.197, "highest_NQR_line_MHz": 0.151}, "H9": {"Vzz_1e21_V_per_m2": 2.7, "asymmetry": 0.07, "isotope": "2H", "quadrupole_coupling_size_MHz": 0.187, "highest_NQR_line_MHz": 0.143}, "H10": {"Vzz_1e21_V_per_m2": 2.68, "asymmetry": 0.08, "isotope": "2H", "quadrupole_coupling_size_MHz": 0.185, "highest_NQR_line_MHz": 0.143}, "H11": {"Vzz_1e21_V_per_m2": 2.61, "asymmetry": 0.03, "isotope": "2H", "quadrupole_coupling_size_MHz": 0.181, "highest_NQR_line_MHz": 0.137}, "H12": {"Vzz_1e21_V_per_m2": 2.69, "asymmetry": 0.09, "isotope": "2H", "quadrupole_coupling_size_MHz": 0.186, "highest_NQR_line_MHz": 0.144}, "H13": {"Vzz_1e21_V_per_m2": 2.81, "asymmetry": 0.05, "isotope": "2H", "quadrupole_coupling_size_MHz": 0.194, "highest_NQR_line_MHz": 0.148}, "H14": {"Vzz_1e21_V_per_m2": 2.68, "asymmetry": 0.06, "isotope": "2H", "quadrupole_coupling_size_MHz": 0.185, "highest_NQR_line_MHz": 0.141}, "H15": {"Vzz_1e21_V_per_m2": 2.67, "asymmetry": 0.06, "isotope": "2H", "quadrupole_coupling_size_MHz": 0.185, "highest_NQR_line_MHz": 0.141}, "H16": {"Vzz_1e21_V_per_m2": 2.91, "asymmetry": 0.09, "isotope": "2H", "quadrupole_coupling_size_MHz": 0.201, "highest_NQR_line_MHz": 0.155}, "H17": {"Vzz_1e21_V_per_m2": 2.61, "asymmetry": 0.05, "isotope": "2H", "quadrupole_coupling_size_MHz": 0.18, "highest_NQR_line_MHz": 0.137}, "O1": {"Vzz_1e21_V_per_m2": -18.7, "asymmetry": 0.87, "isotope": "17O", "quadrupole_coupling_size_MHz": 11.6, "highest_NQR_line_MHz": 3.12}, "O2": {"Vzz_1e21_V_per_m2": 15.2, "asymmetry": 0.23, "isotope": "17O", "quadrupole_coupling_size_MHz": 9.39, "highest_NQR_line_MHz": 2.79}, "O3": {"Vzz_1e21_V_per_m2": 17.1, "asymmetry": 0.72, "isotope": "17O", "quadrupole_coupling_size_MHz": 10.6, "highest_NQR_line_MHz": 2.94}, "O4": {"Vzz_1e21_V_per_m2": -13.9, "asymmetry": 0.24, "isotope": "17O", "quadrupole_coupling_size_MHz": 8.62, "highest_NQR_line_MHz": 2.56}, "N": {"Vzz_1e21_V_per_m2": -7.81, "asymmetry": 0.14, "Vzz_axis": "at 85° to its shortest bond (to C)", "isotope": "14N", "quadrupole_coupling_size_MHz": 3.86, "highest_NQR_line_MHz": 3.03}, "S1": {"Vzz_1e21_V_per_m2": -21.5, "asymmetry": 0.8, "isotope": "33S", "quadrupole_coupling_size_MHz": 36.1, "highest_NQR_line_MHz": 19.9}, "S2": {"Vzz_1e21_V_per_m2": 19.5, "asymmetry": 0.87, "isotope": "33S", "quadrupole_coupling_size_MHz": 32.8, "highest_NQR_line_MHz": 18.3}}}, "structure": {"cell": {"a": 6.875, "b": 7.87, "c": 14.485, "alpha": 75.49, "beta": 87.05, "gamma": 77.88}, "sites": [["C", "2i", 0.0185, 0.2948, 0.4009], ["C", "2i", 0.0306, 0.9649, 0.6479], ["C", "2i", 0.0622, 0.6301, 0.1255], ["C", "2i", 0.0676, 0.2148, 0.9429], ["C", "2i", 0.0837, 0.1646, 0.3496], ["C", "2i", 0.1567, 0.7018, 0.5465], ["C", "2i", 0.2048, 0.9621, 0.5953], ["C", "2i", 0.2096, 0.4895, 0.8106], ["C", "2i", 0.2673, 0.1698, 0.2979], ["C", "2i", 0.2529, 0.2261, 0.633], ["C", "2i", 0.2682, 0.8293, 0.545], ["C", "2i", 0.2878, 0.4433, 0.3448], ["C", "2i", 0.3492, 0.0314, 0.2444], ["C", "2i", 0.349, 0.1954, 0.0472], ["C", "2i", 0.3632, 0.3047, 0.2963], ["C", "2i", 0.3545, 0.3443, 0.8773], ["H", "2i", 0.0218, 0.9304, 0.3153], ["H", "2i", 0.0156, 0.8213, 0.9917], ["H", "2i", 0.1137, 0.5178, 0.0918], ["H", "2i", 0.1059, 0.0986, 0.9117], ["H", "2i", 0.1094, 0.3051, 0.6041], ["H", "2i", 0.1912, 0.6743, 0.1447], ["H", "2i", 0.1594, 0.6053, 0.8418], ["H", "2i", 0.2023, 0.6023, 0.5057], ["H", "2i", 0.2371, 0.1741, 0.7099], ["H", "2i", 0.2839, 0.5321, 0.7429], ["H", "2i", 0.3402, 0.8959, 0.2846], ["H", "2i", 0.365, 0.3086, 0.62], ["H", "2i", 0.4037, 0.8322, 0.5035], ["H", "2i", 0.4233, 0.2389, 0.8416], ["H", "2i", 0.4711, 0.401, 0.8988], ["H", "2i", 0.4991, 0.3137, 0.2562], ["H", "2i", 0.5025, 0.0368, 0.2224], ["O", "2i", 0.0418, 0.4272, 0.7893], ["O", "2i", 0.1244, 0.4228, 0.4019], ["O", "2i", 0.322, 0.0839, 0.5872], ["O", "2i", 0.3573, 0.5752, 0.3415], ["N", "2i", 0.2531, 0.2623, 0.9632], ["S", "2i", 0.2087, 0.0699, 0.1358], ["S", "2i", 0.4241, 0.7773, 0.9327]], "relaxed_in": "r²SCAN+rVV10", "starting_structure": "a measured one from the Crystallography Open Database"}, "ground_state": {"method": "r²SCAN+rVV10", "program": "dft", "energy_above_hull_meV_per_atom": 218, "magnetic_order": "none"}, "notes_on_the_results": {"notes": ["By Löwdin's projections, N's p orbital along the axis of Vzz holds 1.53 electrons, and the two across it 1.17 each on average. These counts move charge from anions to cations, so they compare only between sites with like neighbours, and to about 0.03 electron. In our tests such counts followed large changes of a gradient, but not always those of about 10%.", "Where the asymmetry is near 1, Vzz's sign and axis say little.", "The remaining notes are on the crystal's structure and ground state.", "Its volume ends 6% smaller than in the measured structure from which it began. The calculation leaves out thermal and zero-point expansion."]}, "run_times": {"this_property": ["r²SCAN+rVV10 single point with electric field gradients (80 atoms, 60 k-points): 36 s on 16 vCPUs (Intel Xeon).", "r²SCAN+rVV10 single point (80 atoms, 60 k-points): 65 s on 16 vCPUs (Intel Xeon).", "Together these used 27 vCPU-minutes."]}}